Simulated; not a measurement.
{"material": "amorphous Al₂O₃", "defect": "Bi in place of Al", "method": "These results are calculated by density functional theory, in the hybrid HSE06 unless a key names another functional. The film is modelled by 6 periodic cells, with no surface, which were chosen from 8 for a low energy and a wide gap. First the learned potential PET-MAD-S 1.6 quenched them from the melt at about 60 K/ps, with springs to keep hot anions from pairing. r²SCAN then aged each by keeping whichever of over 100 local disturbances lowered it, and r²SCAN+rVV10 relaxed it to zero stress. Plain r²SCAN then relaxed its atoms once more. Each site is a random Al atom of a cell. The film only relaxes about the defect, and isn't melted or annealed with it, so an impurity that was there during growth may be bonded otherwise. Our plane-wave PAW DFT code relaxed each charge at fixed volume and spin, first in r²SCAN (500 eV) from distorted starts and from the neighbouring charges' structures, and then in HSE06 (450 eV) from the best of those, and at some sites also from the bond that two holes make in the cell with nothing added, at the k-point (¼, ¼, ¼), with Γ too for the band edges. Spin–orbit coupling and zero-point motion are left out. Charged cells have Kumagai and Oba's correction, and vertical levels that of Gake et al., both in our own code, with the film's dielectric constants from perturbation theory in r²SCAN, at Γ in one to three of its cells. A carrier that is trapped away from the defect gets a point charge of its own, even in a neutral cell. Where such a neutral has one pair and no spin, the defect's point charge is shifted by the dipole of the ions' moves. With a distant carrier the correction is rough, and can be off by more than the error stated below.", "known_error": "In our tests, mostly on vacancies, H and main-group guests in oxides and nitrides, a site's thermodynamic level in HSE06 moved by 0.05 eV in VASP at the same structures (root mean square), by 0.2 in a cell four times as large, and by 0.2 with 60% more starts, which moved a mean of six sites by 0.1. Most hardly moved, and a few by 1 eV or more. Those starts moved HSE06's vertical levels by 0.4 eV, and formation energies in both HSE06 and r²SCAN by 0.2, apart from two sites in Si₃N₄. Where we compared them, HSE06's gaps of such cells lay from about 1.5 eV under measured ones (SiO₂ and AlN) to about 1 over (Nb₂O₅), so whether a level near an edge is in a real film's gap isn't settled.", "check_against_measurements": "In HSE06, eleven vertical levels in amorphous oxides were 0.9 eV from measured absorption, photoemission and detrapping energies (root mean square), which misses our bar of 0.6, though an absorption also has the attraction that these leave out. The error in a change was 1.2 eV, against 2.1 for predicting none. HSE06's thermodynamic levels in two silicate glasses failed against redox potentials in melts: under 80% of pairs were in order, and changes were worse than predicting none. A melt compensates each charge and these cells don't, and the errors follow the defect's charge, by about 1 eV for each unit.", "definitions": "A level is the Fermi level at which two relaxed charges are equal in energy, whatever barrier lies between them. A vertical level keeps the atoms of its first charge, and has no attraction between electron and hole. Each method's edges are its own highest filled and lowest empty levels of the same cell with nothing added. They can be tail states, and they and the film's own traps can lie on the miscoordinated atoms that a fast quench leaves. U is the level at which a charge gains an electron less that at which it loses one. It is given only at sites where every carrier is on or beside the defect, and the spin on the Bi changes in both steps with no bond between anions made or broken, so its mean needn't be the difference of the mean levels. A carrier counts as spread if under about half of it lies in a sphere of 15 atoms' volume. So small a cell can't hold a shallow, hydrogen-like state. A state with no unpaired electron is spin-restricted. Some vertical levels' final states were also tried with two unpaired electrons, of parallel or opposed spins, and the lowest that is on or beside the defect counts. Each method has its own state of each charge, which is the lowest that it found before any correction, except that one with a spread carrier has to be 0.7 eV lower to count, and one with a carrier trapped elsewhere 0.5 eV. Charges that weren't tried can be lower, as the film itself can trap further carriers. A bond is any contact within 0.45 Å of the covalent radii's sum that no third atom bridges at over 80°. But two cations, or two anions, that have two N or O neighbours in common count as bonded only if they share a filled orbital near the gap. Formation energies have the Fermi level at the method's own valence edge, and exchange atoms with rhombohedral Bi and fcc Al. They leave out what the glass itself gained, where undoing the defect shows a gain. If the Bi held all the change, its formal valence would be the charge plus 3. An atom's spin or share is that in its Voronoi cell. Where a state lists contacts between the film's cations, two that have an N or O neighbour in common appear only if they share a filled orbital near the gap. A real bond can be missing from that list.", "charges_tried": ["+2", "+1", "0", "−1"], "site": "3 of 6", "place_angstrom": [0.26, 8.84, 6.88], "bonds_of_the_Al_that_was_there_in_r2scan": "O at 1.69, O at 1.72, O at 1.81, O at 1.86 Å", "the_host_cells_atoms_by_number_of_bonds_in_r2scan": {"Al": {"4": 24, "5": 19, "6": 1}, "O": {"2": 4, "3": 59, "4": 3}}, "structure_before_relaxing_made_from_the_r2scan_host": {"lattice_angstrom": [[10.36, -0.039, 0.271], [-0.034, 10.699, -0.003], [0.277, 0.0, 10.578]], "positions_angstrom": {"Al1": [6.64, 3.49, 2.89], "Al2": [4.87, 0.6, 7.61], "Al3": [2.27, 4.06, 1.76], "Al4": [3.29, 3.56, 9.6], "Al5": [3.86, 2.22, 3.16], "Al6": [3.17, 7.87, 3.93], "Al7": [5.97, -0.2, 2.23], "Al8": [10.06, 8.43, 10.14], "Al9": [8.07, 2.17, 9.55], "Al10": [4.71, -0.04, 4.65], "Al11": [8.14, 10.13, 8.16], "Al12": [0.46, 6.26, 5.13], "Al13": [3.46, 5.35, 4.43], "Al14": [5.37, 5.02, 0.51], "Al15": [1.55, 4.8, 7.58], "Al16": [7.13, 4.72, 5.48], "Al17": [10.1, 0.79, 10.67], "Al18": [1.89, 7.46, 0.78], "Al19": [8.29, 7.27, 4.02], "Al20": [7.85, 9.95, 4.78], "Al21": [5.95, 6.98, 3.01], "Al22": [2.87, 0.37, 9.79], "Al23": [0.23, 5.87, 2.11], "Al24": [1.54, 1.74, 7.71], "Al25": [4.91, 2.13, 0.48], "Al26": [2.73, 7.64, 8.69], "Al27": [7.89, 6.03, 0.9], "Al28": [6.01, 8.45, 6.64], "Al29": [8.56, 1.35, 2.71], "Al30": [9.77, 3.57, 4.16], "Al31": [2.48, 9.98, 6.29], "Al32": [5.62, 10.11, 9.77], "Al33": [0.95, 1.42, 2.79], "Al34": [4.57, 7.96, 0.97], "Al35": [2.71, 10.08, 2.18], "Al36": [9.54, 3.67, 7.27], "Al37": [4.51, 5.61, 7.4], "Al38": [10.14, 9.27, 2.44], "Al39": [4.81, 3.06, 5.75], "Al40": [7.15, 7.49, 9.43], "Al41": [9.93, 0.85, 5.75], "Al42": [10.46, 4.06, 10.46], "Al43": [6.22, 3.58, 8.28], "O44": [9.73, 6.1, 3.99], "O45": [8.01, 3.18, 8.09], "O46": [0.76, 10.31, 5.93], "O47": [9.71, 9.16, 8.56], "O48": [5.12, 10.07, 6.33], "O49": [7.03, 6.0, 4.34], "O50": [5.39, 2.39, 2.24], "O51": [5.5, 8.72, 2.36], "O52": [8.98, 8.91, 3.73], "O53": [2.1, 6.56, 4.51], "O54": [1.24, 0.91, 9.28], "O55": [1.8, 3.81, 10.6], "O56": [6.08, 3.57, 4.6], "O57": [1.96, 5.85, 1.54], "O58": [8.75, 4.0, 5.64], "O59": [3.99, 3.88, 0.65], "O60": [2.33, 10.07, 0.54], "O61": [8.89, 0.64, 4.27], "O62": [9.52, 5.29, 1.0], "O63": [4.83, 7.33, 7.3], "O64": [8.72, 0.54, 9.47], "O65": [9.81, 9.76, 0.74], "O66": [3.24, 9.4, 4.8], "O67": [7.5, 0.5, 1.72], "O68": [6.82, 5.84, 10.0], "O69": [4.52, 6.76, 4.11], "O70": [0.61, 4.18, 2.72], "O71": [6.48, 0.24, 8.48], "O72": [6.27, 4.9, 6.99], "O73": [6.35, -0.06, 4.04], "O74": [3.4, 4.04, 3.31], "O75": [10.36, 2.04, 7.15], "O76": [5.26, 6.37, 12.15], "O77": [8.5, 10.51, 6.46], "O78": [2.94, 0.8, 7.09], "O79": [3.82, 1.87, 9.85], "O80": [7.62, 7.09, 2.31], "O81": [2.41, 2.12, 2.14], "O82": [4.13, 1.72, 4.85], "O83": [1.13, 10.33, 2.92], "O84": [2.72, 6.01, 7.96], "O85": [10.08, 7.45, 6.29], "O86": [6.79, 4.61, 1.56], "O87": [3.88, 4.59, 5.97], "O88": [6.04, 8.53, 10.32], "O89": [5.19, 0.34, 0.63], "O90": [4.09, 0.24, 2.92], "O91": [7.08, 8.35, 5.21], "O92": [0.41, 2.14, 4.32], "O93": [2.04, 8.68, 7.39], "O94": [2.98, 8.29, 2.2], "O95": [10.09, 1.34, 1.84], "O96": [8.33, 3.04, 3.17], "O97": [6.45, 2.78, 9.97], "O98": [4.09, 10.17, 8.88], "O99": [7.21, 8.49, 7.98], "O100": [10.36, 4.52, 8.72], "O101": [8.67, 7.4, 10.3], "O102": [3.35, 7.56, -0.3], "O103": [0.7, 4.76, 6.04], "O104": [5.34, 2.32, 7.24], "O105": [2.33, 3.29, 8.04], "O106": [1.25, 7.65, 9.76], "O107": [4.68, 4.48, 8.83], "O108": [9.48, 2.62, 10.47], "O109": [10.73, 7.66, 2.03], "Bi110": [0.26, 8.84, 6.88]}}, "gap_in_hse06_ev": 5.53, "gap_in_r2scan_ev": 4.41, "levels": [{"charges": "+2/+1", "above_valence_edge_in_hse06_ev": 0.64, "below_conduction_edge_in_hse06_ev": 4.89, "above_valence_edge_in_r2scan_ev": -0.43, "notes_on_hse06": ["Here the spin changes on the atoms beside the Bi, and hardly on the Bi itself."]}, {"charges": "+1/0", "above_valence_edge_in_hse06_ev": 0.95, "below_conduction_edge_in_hse06_ev": 4.57, "above_valence_edge_in_r2scan_ev": 0.17, "notes_on_hse06": ["Here the spin changes on the atoms beside the Bi, and hardly on the Bi itself."]}, {"charges": "0/−1", "above_valence_edge_in_hse06_ev": 4.29, "below_conduction_edge_in_hse06_ev": 1.24, "above_valence_edge_in_r2scan_ev": 3.43}], "vertical_levels": [{"from_charge": "+2", "to_charge": "+1", "above_valence_edge_in_hse06_ev": 2.56, "below_conduction_edge_in_hse06_ev": 2.97}, {"from_charge": "+1", "to_charge": "+2", "above_valence_edge_in_hse06_ev": -0.82, "below_conduction_edge_in_hse06_ev": 6.34, "notes_on_hse06": ["Here it lies within the valence band."]}, {"from_charge": "+1", "to_charge": "0", "above_valence_edge_in_hse06_ev": 2.69, "below_conduction_edge_in_hse06_ev": 2.84}, {"from_charge": "0", "to_charge": "+1", "above_valence_edge_in_hse06_ev": -0.29, "below_conduction_edge_in_hse06_ev": 5.81, "notes_on_hse06": ["Here it lies within the valence band."]}, {"from_charge": "0", "to_charge": "−1", "above_valence_edge_in_hse06_ev": 6.32, "below_conduction_edge_in_hse06_ev": -0.79, "notes_on_hse06": ["Here it lies within the conduction band."]}, {"from_charge": "−1", "to_charge": "0", "above_valence_edge_in_hse06_ev": 2.06, "below_conduction_edge_in_hse06_ev": 3.47}], "states_in_hse06": [{"charge": "+2", "unpaired_electrons": 0, "lowest_of_the_charges_tried_at_fermi_levels": "below 0.64 eV", "formation_energy_in_r2scan_ev": 6.28, "correction_included_in_hse06_ev": 1.4, "bonds_of_the_added_Bi": "O at 1.94, O at 1.95, O at 2.02, O at 2.10, O at 2.19 Å", "other_minima": [{"uncorrected_energy_over_this_in_hse06_ev": 0.61, "unpaired_electrons": 2, "carriers": "some trapped elsewhere in the film"}], "unpaired_electrons_tried_in_either_method": [0, 2], "starts": {"HSE06": 2, "r²SCAN": 18}, "largest_force_ev_per_angstrom": 0.013, "relaxed_positions_of_atoms_that_moved_over_0.15_angstrom": {"Al2": [4.74, 0.74, 7.73], "Al8": [10.16, 8.28, 10.41], "Al11": [8.03, 10.13, 8.29], "Al12": [0.53, 6.12, 5.04], "Al19": [8.42, 7.17, 3.83], "Al26": [2.94, 7.65, 8.66], "Al28": [5.87, 8.55, 6.81], "Al31": [2.79, 10.01, 6.35], "O46": [0.98, 10.44, 5.81], "O47": [9.66, 9.14, 8.84], "O48": [4.78, 10.13, 6.41], "O49": [7.11, 6.16, 4.42], "O61": [8.78, 0.63, 4.46], "O63": [4.68, 7.42, 7.51], "O67": [7.52, 0.39, 1.82], "O77": [8.82, 10.27, 6.64], "O85": [9.92, 7.23, 6.22], "O91": [6.88, 8.55, 5.42], "O106": [1.38, 7.71, 9.7], "O109": [10.63, 7.67, 1.83], "Bi110": [0.1, 8.92, 6.81]}}, {"charge": "+1", "unpaired_electrons": 1, "carriers": "on or beside the defect", "lowest_of_the_charges_tried_at_fermi_levels": "above 0.64 eV and below 0.95 eV", "formation_energy_in_r2scan_ev": 5.85, "correction_included_in_hse06_ev": 0.44, "bonds_of_the_added_Bi": "O at 2.04, O at 2.19, O at 2.21, O at 2.29, O at 2.55 Å", "atoms_with_most_spin": [{"atom": "O85", "spin": 0.47, "from_the_added_atom_angstrom": 2.2, "bonds": "Al at 1.82, Al at 2.16, Bi at 2.21 Å"}, {"atom": "O103", "spin": 0.31, "from_the_added_atom_angstrom": 4.3, "bonds": "Al at 1.78, Al at 1.83, Al at 2.01 Å"}], "other_minima": [{"uncorrected_energy_over_this_in_hse06_ev": 0.16, "unpaired_electrons": 1}], "unpaired_electrons_tried_in_either_method": [1], "starts": {"HSE06": 2, "r²SCAN": 18}, "largest_force_ev_per_angstrom": 0.039, "relaxed_positions_of_atoms_that_moved_over_0.15_angstrom": {"Al3": [2.48, 4.14, 1.67], "Al12": [0.54, 5.73, 4.88], "Al19": [8.21, 7.44, 3.98], "Al23": [0.13, 6.02, 2.24], "Al30": [9.62, 3.4, 4.26], "O44": [9.78, 6.67, 4.16], "O46": [0.82, 10.37, 5.78], "O52": [8.88, 9.13, 3.64], "O57": [1.85, 5.83, 1.64], "O61": [8.71, 0.85, 4.43], "O70": [0.39, 4.59, 3.36], "O77": [8.59, 10.39, 6.5], "O85": [10.59, 6.31, 6.84], "O103": [0.8, 4.34, 6.04], "Bi110": [-0.09, 8.53, 6.53]}}, {"charge": "0", "unpaired_electrons": 0, "carriers": "on or beside the defect", "lowest_of_the_charges_tried_at_fermi_levels": "above 0.95 eV and below 4.29 eV", "formation_energy_in_r2scan_ev": 6.02, "bonds_of_the_added_Bi": "O at 2.11, O at 2.11, O at 2.28, O at 2.42, O at 2.51 Å", "other_minima": [{"uncorrected_energy_over_this_in_hse06_ev": 0.19, "unpaired_electrons": 0}], "unpaired_electrons_tried_in_either_method": [0, 2], "starts": {"HSE06": 2, "r²SCAN": 35}, "largest_force_ev_per_angstrom": 0.011, "relaxed_positions_of_atoms_that_moved_over_0.15_angstrom": {"Al2": [4.98, 0.88, 7.82], "Al3": [2.42, 3.96, 1.56], "Al4": [3.33, 3.4, 9.35], "Al8": [9.97, 8.31, 10.2], "Al10": [4.6, 0.0, 4.79], "Al12": [0.39, 6.13, 4.96], "Al18": [1.87, 7.46, 0.99], "Al19": [8.31, 7.46, 4.28], "Al20": [7.81, 10.1, 4.81], "Al22": [2.88, 0.25, 9.47], "Al23": [0.37, 5.63, 2.02], "Al24": [1.47, 1.5, 7.46], "Al26": [2.53, 7.44, 8.95], "Al27": [8.07, 6.05, 1.16], "Al30": [9.71, 3.67, 4.05], "Al31": [3.57, 9.46, 7.06], "Al33": [0.93, 1.76, 2.63], "Al35": [2.66, 10.29, 2.05], "Al36": [9.51, 3.84, 7.25], "Al37": [4.44, 5.72, 7.29], "Al40": [7.05, 7.35, 9.46], "Al41": [9.9, 1.16, 5.76], "Al43": [6.28, 3.93, 8.37], "O44": [9.92, 5.44, 3.83], "O45": [8.02, 3.44, 8.17], "O46": [0.91, 10.99, 6.14], "O47": [9.65, 9.03, 8.61], "O48": [5.2, 10.16, 6.5], "O49": [7.02, 6.14, 4.4], "O52": [8.98, 9.11, 3.78], "O55": [1.94, 3.79, 10.4], "O59": [4.07, 3.81, 0.54], "O60": [2.39, 10.14, 0.39], "O61": [8.72, 0.89, 4.43], "O63": [4.7, 7.53, 7.11], "O66": [3.36, 9.29, 5.14], "O67": [7.45, 0.41, 1.86], "O68": [6.54, 5.67, 9.64], "O70": [0.71, 3.72, 2.3], "O72": [6.22, 5.11, 6.94], "O73": [6.25, -0.01, 4.16], "O75": [10.21, 2.23, 7.19], "O77": [8.64, 10.4, 6.53], "O78": [3.14, 0.61, 7.42], "O79": [4.03, 1.73, 9.6], "O80": [7.78, 7.16, 2.47], "O81": [2.57, 1.97, 2.0], "O85": [9.48, 7.18, 5.63], "O92": [0.36, 2.29, 4.25], "O93": [2.17, 8.71, 7.78], "O98": [4.25, 9.9, 8.84], "O101": [8.55, 7.23, 10.37], "O102": [3.28, 7.5, -0.17], "O104": [5.5, 2.47, 7.22], "O105": [2.31, 3.11, 7.83], "O106": [1.12, 7.46, 9.99], "O107": [4.55, 4.47, 8.63], "O109": [10.74, 7.59, 2.27], "Bi110": [0.32, 8.99, 6.49]}}, {"charge": "−1", "unpaired_electrons": 1, "carriers": "on or beside the defect", "lowest_of_the_charges_tried_at_fermi_levels": "above 4.29 eV", "formation_energy_in_r2scan_ev": 9.45, "correction_included_in_hse06_ev": -0.12, "bonds_of_the_added_Bi": "O at 2.06, O at 2.28, O at 2.32 Å", "atoms_with_most_spin": [{"atom": "Bi110", "spin": 0.61}], "unpaired_electrons_tried_in_either_method": [1], "starts": {"HSE06": 1, "r²SCAN": 28}, "largest_force_ev_per_angstrom": 0.034, "relaxed_positions_of_atoms_that_moved_over_0.15_angstrom": {"Al3": [2.36, 3.99, 1.59], "Al4": [3.29, 3.47, 9.42], "Al12": [0.31, 6.02, 4.92], "Al19": [8.2, 7.39, 4.23], "Al22": [2.92, 0.33, 9.59], "Al23": [0.27, 5.7, 1.93], "Al24": [1.47, 1.59, 7.51], "Al30": [9.73, 3.62, 3.99], "Al31": [2.59, 10.05, 6.45], "Al33": [0.93, 1.72, 2.64], "Al35": [2.66, 10.24, 2.09], "O44": [9.86, 5.43, 3.75], "O46": [1.08, 10.92, 6.15], "O55": [1.86, 3.86, 10.42], "O70": [0.66, 3.72, 2.3], "O75": [10.24, 2.14, 7.15], "O78": [3.15, 0.8, 7.34], "O81": [2.55, 1.99, 2.01], "O85": [9.31, 6.99, 5.59], "O93": [2.33, 8.78, 7.59], "O98": [4.28, 10.12, 8.93], "O105": [2.28, 3.21, 7.89], "Bi110": [0.24, 8.29, 6.73]}}]}